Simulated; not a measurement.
{"formula": "Hg2CdTe2S", "space_group": "Cmc2_1", "property": "shifts of the vibrations at Γ with pressure", "method": {"name": "harmonic modes at Γ, from force constants by displacements in r²SCAN+rVV10, in cells with 1% less and more volume, with the shape and atoms relaxed", "program": "The DFT code, with our own scripts for the modes and their slopes", "known_error": "In our tests on 14 insulators without moments, half of 62 measured slopes, all under 10 cm⁻¹ per GPa, were met within 0.4, and nine in ten within 1.1."}, "notes": ["A Grüneisen parameter is −d ln ν/d ln V, and a slope is that times the frequency over the bulk modulus, both at zero pressure and 0 K.", "Under 50 cm⁻¹ neither a Grüneisen parameter nor a slope counts as a value, since a small error in the forces can change them much.", "In our tests, two codes' Grüneisen parameters differed by up to 0.15 for lines above 170 cm⁻¹, and mostly by up to 0.4 for those from 90 to 150, and none under 90 was compared. For a line near 90 cm⁻¹ that pressure softens fast, they were −5.9 and −4.4.", "Polar modes are taken at their transverse frequencies.", "The values leave out spin–orbit coupling.", "The remaining notes are on the crystal's structure and ground state.", "The ground state's two gaps alone don't show whether spin–orbit coupling has inverted the bands.", "With spin–orbit coupling a gap in r²SCAN+rVV10 is usually too narrow, unless the bands are inverted, so it needn't be nearer the real one than the gap without."], "caution": "Some of these results are doubtful; see the notes after them.", "structure": {"cell": {"a": 13.361, "b": 7.68, "c": 7.307}, "sites": [["Hg", "8b", 0.1575, 0.1805, 0], ["Cd", "4a", 0, 0.3595, 0.4562], ["Te", "8b", 0.1608, 0.1709, 0.6125], ["S", "4a", 0, 0.3436, 0.1097]], "relaxed_in": "r²SCAN+rVV10", "starting_structure": "a calculated one from the Alexandria database"}, "values": {"highest_mode_slope_cm-1_per_GPa": 10.0, "highest_mode_gruneisen_parameter": 1.77, "least_gruneisen_parameter_of_modes_from_50_cm-1": 1.2, "modes": [{"frequency_cm-1": 17, "symmetry": "A1", "allowed_in": "Raman and infrared", "gruneisen_parameter": null, "slope_cm-1_per_GPa": null, "kinetic_energy_and_motion": "Hg 73%, Te 24%"}, {"frequency_cm-1": 20, "symmetry": "A2", "allowed_in": "Raman", "gruneisen_parameter": null, "slope_cm-1_per_GPa": null, "kinetic_energy_and_motion": "Hg 67%, Te 24%"}, {"frequency_cm-1": 24, "symmetry": "B1", "allowed_in": "Raman and infrared", "gruneisen_parameter": null, "slope_cm-1_per_GPa": null, "kinetic_energy_and_motion": "Hg 82%, Te 17%"}, {"frequency_cm-1": 28, "symmetry": "A2", "allowed_in": "Raman", "gruneisen_parameter": null, "slope_cm-1_per_GPa": null, "kinetic_energy_and_motion": "Hg 81%"}, {"frequency_cm-1": 30, "symmetry": "A1", "allowed_in": "Raman and infrared", "gruneisen_parameter": null, "slope_cm-1_per_GPa": null, "kinetic_energy_and_motion": "Hg 57%, Cd 24%, Te 16%"}, {"frequency_cm-1": 34, "symmetry": "B1", "allowed_in": "Raman and infrared", "gruneisen_parameter": null, "slope_cm-1_per_GPa": null, "kinetic_energy_and_motion": "Hg 63%, Cd 20%, Te 16%"}, {"frequency_cm-1": 36, "symmetry": "B2", "allowed_in": "Raman and infrared", "gruneisen_parameter": null, "slope_cm-1_per_GPa": null, "kinetic_energy_and_motion": "Hg 66%, Cd 16%"}, {"frequency_cm-1": 38, "symmetry": "A2", "allowed_in": "Raman", "gruneisen_parameter": null, "slope_cm-1_per_GPa": null, "kinetic_energy_and_motion": "Hg 52%, Te 24%, Cd 24%"}, {"frequency_cm-1": 40, "symmetry": "B2", "allowed_in": "Raman and infrared", "gruneisen_parameter": null, "slope_cm-1_per_GPa": null, "kinetic_energy_and_motion": "Hg 54%, Cd 26%, Te 18%"}, {"frequency_cm-1": 49, "symmetry": "A1", "allowed_in": "Raman and infrared", "gruneisen_parameter": null, "slope_cm-1_per_GPa": null, "kinetic_energy_and_motion": "Cd 70%, Hg 17%"}, {"frequency_cm-1": 86, "symmetry": "A2", "allowed_in": "Raman", "gruneisen_parameter": 1.2, "slope_cm-1_per_GPa": 2.2, "kinetic_energy_and_motion": "Hg 59%, Cd 32%"}, {"frequency_cm-1": 86, "symmetry": "B1", "allowed_in": "Raman and infrared", "gruneisen_parameter": 1.4, "slope_cm-1_per_GPa": 2.4, "kinetic_energy_and_motion": "Hg 62%, Cd 30%"}, {"frequency_cm-1": 90, "symmetry": "B2", "allowed_in": "Raman and infrared", "gruneisen_parameter": 1.2, "slope_cm-1_per_GPa": 2.2, "kinetic_energy_and_motion": "Hg 69%, Cd 25%"}, {"frequency_cm-1": 95, "symmetry": "A1", "allowed_in": "Raman and infrared", "gruneisen_parameter": 1.4, "slope_cm-1_per_GPa": 2.7, "kinetic_energy_and_motion": "Hg 55%, Te 23%, Cd 22%"}, {"frequency_cm-1": 114, "symmetry": "B2", "allowed_in": "Raman and infrared", "gruneisen_parameter": 1.3, "slope_cm-1_per_GPa": 3.0, "kinetic_energy_and_motion": "Cd 60%, Te 19%, Hg 15%"}, {"frequency_cm-1": 115, "symmetry": "A1", "allowed_in": "Raman and infrared", "gruneisen_parameter": 2.1, "slope_cm-1_per_GPa": 5.0, "kinetic_energy_and_motion": "Te 65%, Hg 26%"}, {"frequency_cm-1": 119, "symmetry": "B2", "allowed_in": "Raman and infrared", "gruneisen_parameter": 1.9, "slope_cm-1_per_GPa": 4.8, "kinetic_energy_and_motion": "Te 64%, Hg 21%"}, {"frequency_cm-1": 120, "symmetry": "B1", "allowed_in": "Raman and infrared", "gruneisen_parameter": 1.9, "slope_cm-1_per_GPa": 4.7, "kinetic_energy_and_motion": "Te 74%, Hg 20%"}, {"frequency_cm-1": 127, "symmetry": "A2", "allowed_in": "Raman", "gruneisen_parameter": 1.7, "slope_cm-1_per_GPa": 4.4, "kinetic_energy_and_motion": "Te 85%"}, {"frequency_cm-1": 129, "symmetry": "A2", "allowed_in": "Raman", "gruneisen_parameter": 2.0, "slope_cm-1_per_GPa": 5.4, "kinetic_energy_and_motion": "Te 73%, Hg 19%"}, {"frequency_cm-1": 130, "symmetry": "A1", "allowed_in": "Raman and infrared", "gruneisen_parameter": 2.0, "slope_cm-1_per_GPa": 5.4, "kinetic_energy_and_motion": "Te 65%, Cd 18%, Hg 17%"}, {"frequency_cm-1": 132, "symmetry": "B1", "allowed_in": "Raman and infrared", "gruneisen_parameter": 1.9, "slope_cm-1_per_GPa": 5.2, "kinetic_energy_and_motion": "Te 74%"}, {"frequency_cm-1": 137, "symmetry": "B2", "allowed_in": "Raman and infrared", "gruneisen_parameter": 1.7, "slope_cm-1_per_GPa": 4.8, "kinetic_energy_and_motion": "Te 73%, Hg 18%"}, {"frequency_cm-1": 139, "symmetry": "A2", "allowed_in": "Raman", "gruneisen_parameter": 1.9, "slope_cm-1_per_GPa": 5.5, "kinetic_energy_and_motion": "Te 71%, Cd 22%"}, {"frequency_cm-1": 142, "symmetry": "B1", "allowed_in": "Raman and infrared", "gruneisen_parameter": 1.7, "slope_cm-1_per_GPa": 5.1, "kinetic_energy_and_motion": "Te 77%, Cd 16%"}, {"frequency_cm-1": 146, "symmetry": "A1", "allowed_in": "Raman and infrared", "gruneisen_parameter": 1.7, "slope_cm-1_per_GPa": 5.3, "kinetic_energy_and_motion": "Te 72%, Cd 23%"}, {"frequency_cm-1": 146, "symmetry": "B2", "allowed_in": "Raman and infrared", "gruneisen_parameter": 1.8, "slope_cm-1_per_GPa": 5.5, "kinetic_energy_and_motion": "Te 75%, Cd 19%"}, {"frequency_cm-1": 235, "symmetry": "A2", "allowed_in": "Raman", "gruneisen_parameter": 1.86, "slope_cm-1_per_GPa": 9.1, "kinetic_energy_and_motion": "S 94%; stretches Hg–S"}, {"frequency_cm-1": 238, "symmetry": "B1", "allowed_in": "Raman and infrared", "gruneisen_parameter": 1.83, "slope_cm-1_per_GPa": 9.1, "kinetic_energy_and_motion": "S 92%; stretches Hg–S"}, {"frequency_cm-1": 243, "symmetry": "A1", "allowed_in": "Raman and infrared", "gruneisen_parameter": 1.73, "slope_cm-1_per_GPa": 8.7, "kinetic_energy_and_motion": "S 92%; stretches Hg–S and Cd–S"}, {"frequency_cm-1": 249, "symmetry": "B2", "allowed_in": "Raman and infrared", "gruneisen_parameter": 1.63, "slope_cm-1_per_GPa": 8.4, "kinetic_energy_and_motion": "S 86%; stretches Cd–S"}, {"frequency_cm-1": 273, "symmetry": "A1", "allowed_in": "Raman and infrared", "gruneisen_parameter": 1.84, "slope_cm-1_per_GPa": 10.4, "kinetic_energy_and_motion": "S 85%; stretches Cd–S"}, {"frequency_cm-1": 273, "symmetry": "B2", "allowed_in": "Raman and infrared", "gruneisen_parameter": 1.77, "slope_cm-1_per_GPa": 10.0, "kinetic_energy_and_motion": "S 94%; stretches Cd–S"}], "bulk_modulus_GPa": 48, "percent_change_of_axes_for_1_percent_of_volume": {"a": 0.35, "b": 0.36, "c": 0.29}}, "ground_state": {"method": "r²SCAN+rVV10", "program": "dft", "energy_above_hull_meV_per_atom": 56, "magnetic_order": "none"}, "notes_on_the_results": {"notes": ["The lowest frequency is too near zero to tell whether the crystal would distort, since for such a vibration a real one under 20 cm⁻¹ can't be told from an imaginary one.", "A separate calculation of its harmonic spectrum, by frozen waves, found no imaginary mode at its own wavevectors.", "The remaining notes are on the crystal's structure and ground state.", "In r²SCAN+rVV10, a gap as narrow as this crystal's is often half the real one, or less."]}, "run_times": {"this_property": ["r²SCAN+rVV10 relaxation in a fixed cell, 6 runs (12 atoms, 5×5×5 k-mesh): from 15 s (1 step) to 48 s (6 steps) on 16 vCPUs (AMD EPYC), summing to 3.1 min.", "r²SCAN+rVV10 finite-difference Γ-point phonons with their ground state, 4 runs (12 atoms): from 5.6 min (5×5×5 k-mesh) to 35 min (448 k-points) on 16 vCPUs (Intel Xeon), summing to 83 min.", "Together these used 23 vCPU-hours."]}}